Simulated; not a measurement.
{"formula": "Eu2H2BrCl", "space_group": "P4mm", "property": "magnetic ground state among collinear orders", "method": {"name": "r²SCAN", "program": "dft", "known_error": "On compounds whose moments are Eu's in our tests, it told rightly whether a magnet has a net moment or is an antiferromagnet in 40 of 65, gave a net moment to 25 of the 51 antiferromagnets, and gave moments to all 6 that have no magnetic order. Its competing phases and elements may have used any of our builds. Put on one zero, their energies agreed within 0.13 meV per atom in nine of ten, but about one magnetic run in fifty ended in another state."}, "notes": ["The moments are spins alone, and a site's is that within a sphere whose radius is about 0.4 of its atom's shortest bond.", "A label such as Eu1 counts that element's sites, in the structure's order.", "r²SCAN can make the volume of a compound of divalent Eu 5% too small.", "r²SCAN puts europium's filled 4f states too high, so the real gap may be much wider than r²SCAN's."], "caution": "Some of these results are doubtful; see the notes after them.", "structure": {"cell": {"a": 4.062, "c": 7.192}, "sites": [["Eu", "1a", 0, 0, 0], ["Eu", "1b", 0.5, 0.5, 0.3803], ["H", "2c", 0.5, 0, 0.1949], ["Br", "1a", 0, 0, 0.5525], ["Cl", "1b", 0.5, 0.5, 0.8607]], "relaxed_in": "r²SCAN", "starting_structure": "a calculated one from the Open Quantum Materials Database"}, "values": {"magnetic_order": "ferromagnetic", "kind_of_order_is_decided_in_this_method": true, "net_moment_μB_per_formula_unit": 14.0, "magnetisation_T": 1.37, "site_moments_μB": {"Eu1": 6.73, "Eu2": 6.71}, "list_of_orders": [{"order": "parallel spins", "energy_meV_per_magnetic_atom": 0}, {"order": "spins opposed in none of the Eu1–Eu2 pairs at 3.97 Å, all at 5.30 Å, none of the Eu1–Eu1 pairs at 5.74 Å, none of the Eu2–Eu2 pairs at 5.74 Å and all of the Eu1–Eu1 pairs at 7.19 Å", "energy_meV_per_magnetic_atom": 2.0}, {"order": "spins opposed in 1/4 of the Eu1–Eu2 pairs at 3.97 Å, 1/4 at 5.30 Å, half of the Eu1–Eu1 pairs at 5.74 Å, half of the Eu2–Eu2 pairs at 5.74 Å and half of the Eu1–Eu1 pairs at 7.19 Å", "energy_meV_per_magnetic_atom": 3.2}, {"order": "spins opposed in half of the Eu1–Eu2 pairs at 3.97 Å, half at 5.30 Å, all of the Eu1–Eu1 pairs at 5.74 Å, all of the Eu2–Eu2 pairs at 5.74 Å and all of the Eu1–Eu1 pairs at 7.19 Å", "energy_meV_per_magnetic_atom": 6.2}]}, "ground_state": {"method": "r²SCAN", "program": "dft", "energy_above_hull_meV_per_atom": 6}, "notes_on_the_results": {"notes": ["By their coarse meshes of k-points, the list's energies can be several meV off.", "The pairs that Br or Cl bridges at over 140° are Eu–Cl–Eu at 5.74 Å (142°) and 7.19 Å (180°); and Eu–Br–Eu at 7.19 Å (180°).", "This is the lowest state found from 11 collinear starts. The list's distances and energies, per Eu, are from rougher runs with fewer k-points, on the structure relaxed from parallel spins. With the full k-points, and relaxed only where that promised a gain, the best other state lies 2.0 meV per Eu higher. The list leaves out further states, from +4.9 up."]}}